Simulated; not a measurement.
{"formula": "La3NiPd", "space_group": "C2/m", "property": "relaxed structure and formation energy", "method": {"name": "r²SCAN", "program": "dft", "known_error": "On alloys and other crystals with few anions or none in our tests, it missed measured formation enthalpies by 0.05 eV per atom and volumes by 1.5% on average. Its competing phases and elements may have used any of our builds. Put on one zero, their energies agreed within 0.13 meV per atom in nine of ten, but about one magnetic run in fifty ended in another state."}, "notes": ["A learned potential took the relaxation's first steps, and DFT finished it. No distortion of lower symmetry was looked for, except any that an order of spins or orbitals brings, so the crystal may be unstable against one.", "In our tests the cohesive energies of 22 transition metals missed by 0.4 eV per atom on average, and a compound carries its elements' errors in proportion.", "The states at the Fermi level are averaged over about 0.1 eV.", "A label such as La1 counts that element's sites, in the structure's order.", "The formation energy is relative to double hcp La, ferromagnetic fcc Ni and fcc Pd (ferromagnetic in r²SCAN, unlike the real metal; the moments lower that metal by about 10 meV per Pd atom).", "Our list of phases has no other structure of this formula, so none was compared."], "values": {"formation_energy_eV_per_atom": -0.436, "energy_above_hull_meV_per_atom": 28, "cohesive_energy_eV_per_atom": 4.55, "band_gap_eV": 0.0, "states_at_fermi_level_per_eV_per_atom": 0.73, "unenhanced_sommerfeld_coefficient_mJ_per_K2_per_mol_of_atoms": 1.72, "density_g_per_cm3": 7.07, "volume_Å3_per_atom": 27.33, "magnetic_order": "antiferromagnetic", "kind_of_order_is_decided_in_this_method": true, "net_moment_μB_per_formula_unit": 0.0, "dimensions_of_bonding": 3, "is_polar": false, "nearest_neighbours_Å": {"Ni–Ni": 2.67, "La–Ni": 2.75, "La–Pd": 2.98}, "neighbours": {"La1": "4 Pd (2 at 2.98 and 2 at 3.31 Å), 1 Ni at 3.54 Å and 10 La at 3.67 to 4.05 Å", "La2": "3 Ni (2 at 2.90 and 1 at 3.19 Å), 3 Pd (2 at 3.08 and 1 at 3.85 Å) and 10 La at 3.68 to 4.05 Å", "La3": "3 Ni (2 at 2.75 and 1 at 2.93 Å), 1 Pd at 3.22 Å and 8 La at 3.57 to 3.84 Å", "Ni": "2 Ni at 2.67 Å and 7 La at 2.75 to 3.54 Å", "Pd": "8 La (7 at 2.98 to 3.31 and 1 at 3.85 Å) and 1 Pd at 3.14 Å"}, "lowest_mixture_of_other_formulas": [{"formula": "La7Ni3", "space_group": "P6_3mc", "share_of_atoms": 0.5, "formation_energy_eV_per_atom": null, "structure_is_from": "the Materials Project"}, {"formula": "LaPd", "space_group": "Cmcm", "share_of_atoms": 0.4, "formation_energy_eV_per_atom": -0.844, "structure_is_from": "the Materials Project"}, {"formula": "LaNi", "space_group": "Cmcm", "share_of_atoms": 0.1, "formation_energy_eV_per_atom": -0.264, "structure_is_from": "the Materials Project"}], "energy_above_that_mixture_meV_per_atom": 28}, "structure": {"cell": {"a": 16.105, "b": 4.044, "c": 8.452, "beta": 96.77}, "sites": [["La", "4i", 0.0527, 0, 0.3188], ["La", "4i", 0.2308, 0, 0.6968], ["La", "4i", 0.3939, 0, 0.0411], ["Ni", "4i", 0.214, 0, 0.0688], ["Pd", "4i", 0.4061, 0, 0.4246]], "relaxed_in": "r²SCAN", "before_relaxation": {"source": "a calculated one from the Alexandria database", "space_group": "C2/m", "cell": {"a": 16.001, "b": 4.068, "c": 8.419, "beta": 95.65}, "sites": [["La", "4i", 0.0521, 0, 0.3129], ["La", "4i", 0.2315, 0, 0.6943], ["La", "4i", 0.3958, 0, 0.0458], ["Ni", "4i", 0.2143, 0, 0.0685], ["Pd", "4i", 0.4058, 0, 0.4293]]}}, "notes_on_the_results": {"notes": ["The hull is built from a list of measured and predicted phases of these elements, in the same method. Most of those were relaxed by a learned potential and then loosely by DFT, which in a few left the potential's cell as it was. Unlike the crystal, the competing phases and elements weren't searched for opposed orders of spins that no one atom holds, which could lower some of them.", "The relaxed crystal is itself among the listed phases, one from Alexandria.", "Each spin is spread over several atoms or lies between them. The spin density's absolute value adds up to 0.82 μB per formula unit, and the moments within atomic spheres, without their signs, to 0.21. The state that counts as parallel spins has a net moment of 0.70 μB per formula unit. DFT often gives a metal weak moments that the real one lacks, so this one's may not be real."]}, "run_times": {"relaxation_and_ground_state": ["The learned potential PET-OMat, first guess at the structure, which DFT may not use (10 atoms): 10 s on 4 vCPUs (AMD EPYC).", "r²SCAN single point, 19 runs: from 24 s (10 atoms, 144 k-points, light settings) to 3.3 min (20 atoms, 40 k-points, spin-polarised, light settings) on 4 vCPUs, summing to 37 min.", "r²SCAN single point, 18 runs: from 17 s (10 atoms, 384 k-points) to 5.8 min (20 atoms, 192 k-points, spin-polarised) on 16 vCPUs, summing to 28 min.", "r²SCAN relaxation, 2 runs (10 atoms, 162 k-points, 7 steps): 31 s and 58 s (spin-polarised) on 16 vCPUs (AMD EPYC).", "r²SCAN single point with band energies (20 atoms, 180 k-points, bands at 114 k-points, spin-polarised): 3.4 min on 16 vCPUs (Intel Xeon).", "Together these used 11 vCPU-hours."]}}